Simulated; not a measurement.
{"formula": "TaNbMoCr", "space_group": "F-43m", "property": "Bader charges", "method": {"name": "r²SCAN, with Bader's analysis of the density", "program": "our DFT code", "known_error": "In our tests on over 100 crystals, our DFT code's and VASP's mean charges of an element differed by 0.01 e in the median, and by about 0.3 e at most, in perchlorates, where our DFT code's match a calculation with all the electrons."}, "notes": ["A Bader charge is not an oxidation state: in a salt it's usually smaller, and in an alloy it also counts how the atoms share the space.", "Our own script averages the atoms' charges, and gives any maximum of the density on a bond between two like atoms of a non-metal or metalloid to those atoms.", "Electrons between the atoms, as in an electride, count as an atom's unless the density has a maximum there.", "The values leave out spin–orbit coupling.", "The remaining notes are on the crystal's structure and ground state.", "r²SCAN puts the magnetic metals Cr, Fe and Co too low in energy beside many of their compounds, so one that has been made can seem unstable, most of all where that element is among its competing phases.", "r²SCAN can give a metal moments that are too large, or that the real one lacks, and can choose the wrong order."], "caution": "The crystal's structure or ground state is in some doubt; see the notes after the results.", "structure": {"cell": {"a": 6.335}, "sites": [["Ta", "4a", 0, 0, 0], ["Nb", "4b", 0.5, 0.5, 0.5], ["Mo", "4c", 0.25, 0.25, 0.25], ["Cr", "4d", 0.75, 0.75, 0.75]], "relaxed_in": "r²SCAN", "starting_structure": "a calculated one from the Alexandria database"}, "values": {"mean_charges_e": {"Ta": 0.35, "Nb": 0.56, "Mo": -0.78, "Cr": -0.13}, "mean_basin_volumes_Å3": {"Ta": 16.5, "Nb": 15.1, "Mo": 18.4, "Cr": 13.6}}, "ground_state": {"method": "r²SCAN", "program": "our DFT code", "energy_above_hull_meV_per_atom": 111, "magnetic_order": "antiferromagnetic"}, "notes_on_the_results": {"notes": ["The remaining notes are on the crystal's structure and ground state.", "In its magnetic order, a distortion strains the crystal by up to 0.5%, which is averaged out in the structure that is given."]}, "run_times": {"this_property": ["Our DFT code, r²SCAN single point with Bader charges (8 atoms, 720 k-points, spin-polarised): 75 s on 4 vCPUs (AMD EPYC)."]}}